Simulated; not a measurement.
{"formula": "Ag2MgSnSe4", "space_group": "I-42m", "property": "surface energy and band edges", "of": {"face": "(1 0 3)", "terminations": ["half a plane of Ag, with Se at 0.45 Å and Sn at 0.84 Å beneath it as cut", "half a plane of Ag, with Se at 0.47 Å and Mg at 0.85 Å beneath it as cut"]}, "method": {"name": "r²SCAN+rVV10 on a slab", "program": "dft"}, "notes": ["The cut leaves half of one plane on each side, and a face that ends in a whole plane can have very different values.", "The cut breaks 6.3 Ag–Se (2.63 Å), 1.6 Mg–Se (2.59 Å) and 1.6 Sn–Se (2.55 Å) bonds per nm², for the two new faces together.", "The slab's two sides differ, so its energy and stress are their means, and any pair of numbers is in the order of the terminations.", "The slab is bare and stoichiometric. A learned potential (PET-OMat) chose its cut.", "The values leave out spin–orbit coupling.", "The remaining notes are on the crystal's structure and ground state.", "r²SCAN+rVV10 puts Cu's and Ag's filled d levels too high, so such a compound's gap is typically 0.6 to 1.1 eV too narrow, and can close."], "caution": "Some of these results are doubtful; see the notes after them.", "structure": {"cell": {"a": 5.906, "c": 12.373}, "sites": [["Ag", "4d", 0, 0.5, 0.25], ["Mg", "2a", 0, 0, 0], ["Sn", "2b", 0, 0, 0.5], ["Se", "8i", 0.2475, 0.2475, 0.3788]], "relaxed_in": "r²SCAN+rVV10", "starting_structure": "a calculated one, made by putting other elements into a structure from the Materials Project or the Crystallography Open Database and relaxing it with the learned potential PET-OMat", "slab": {"atoms": 96, "thickness_A": 20.3, "surface_cell": {"a": 11.2, "b": 11.81, "gamma": 74.7}}}, "values": {"mean_surface_energy_J_per_m2": null, "ionisation_energy_eV": null, "electron_affinity_eV": null}, "ground_state": {"method": "r²SCAN+rVV10", "program": "dft", "energy_above_hull_meV_per_atom": 32, "magnetic_order": "none"}, "notes_on_the_results": {"notes": ["As cut, the slab has an electric field inside, from a polar cut or from charge that passes between its sides, and it wasn't relaxed. Another termination of this face needn't have one. Such a field tilts a slab's levels, and makes its energy depend on its thickness. So its figures are unreliable, and none is given as a value.", "The remaining notes are on the crystal's structure and ground state.", "Another structure of this formula, one from Alexandria in space group I-4, lies 13 meV per atom below the crystal."], "on_the_method": {"known_error": "None applies, since it gives no value."}}, "run_times": {"this_property": ["The learned potential PET-OMat, first guess at the structure, which DFT may not use (8 atoms): 8 s on 4 vCPUs (AMD EPYC).", "The learned potential PET-OMat, screening and relaxations of candidate slabs, 3 runs (at most 128 atoms): from 76 s (1 face) to 3.1 min (13 faces) on 16 vCPUs, summing to 6.2 min.", "r²SCAN+rVV10 relaxation in a fixed cell (24 atoms, 16 k-points, cell with vacuum, 5 steps): 58 s on 4 vCPUs (Intel Xeon 6975P-C).", "r²SCAN+rVV10 relaxation in a fixed cell, 6 runs (cell with vacuum): from 34 s (32 atoms, 16 k-points, 4 steps) to 2.2 min (48 atoms, 8 k-points, 10 steps) on 16 vCPUs (AMD EPYC), summing to 8.0 min.", "r²SCAN+rVV10 single point, 5 runs: from 23 s (24 atoms, 9 k-points, cell with vacuum) to 1.7 min (24 atoms, 25 k-points, cell with vacuum) on 4 vCPUs, summing to 4.0 min.", "r²SCAN+rVV10 single point, 14 runs: from 18 s (32 atoms, 6 k-points, cell with vacuum) to 6.1 min (96 atoms, 25 k-points, cell with vacuum) on 16 vCPUs (AMD EPYC), summing to 20 min.", "r²SCAN+rVV10 single point with band energies, 3 runs (cell with vacuum): from 52 s (32 atoms, 25 k-points, bands at 28 k-points) to 3.0 min (64 atoms, 12 k-points, bands at 17 k-points) on 16 vCPUs (AMD EPYC), summing to 6.2 min.", "r²SCAN+rVV10 single point with band energies, 2 runs (8 atoms, bands at 1 k-point): 11 s (75 k-points) and 13 s (5×5×5 k-mesh) on 4 vCPUs (AMD EPYC).", "HSE06 single point with band energies (8 atoms, 75 k-points, bands at 1 k-point): 24 s on 16 vCPUs (AMD EPYC).", "HSE06 single point, 2 runs (cell with vacuum): 54 s (24 atoms, 9 k-points) and 1.9 min (32 atoms, 6 k-points) on 16 vCPUs (AMD EPYC).", "Together these used 12 vCPU-hours.", "These runs were for 5 cuts of its faces together."]}}